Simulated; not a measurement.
{"formula": "MgTi2Ni3", "space_group": "P4/mmm", "property": "magnetic moments under pressure", "method": {"name": "r²SCAN, from cells of slightly less and more volume with the shape and atoms relaxed, at 0 K", "program": "dft", "known_error": "In our tests of r²SCAN on three strongly magnetic metals, the net moment's fall with pressure was within 12% of the measured one in two of them, but three times too small in YFe₂, and in 29 crystals whose d ln m/d ln V was 1 or more, another meta-GGA found no magnetic order in half, and typically differed by a factor of two in the rest."}, "caution": "The crystal's structure or ground state is in some doubt; see the notes after the results.", "structure": {"cell": {"a": 3.011, "c": 9.154}, "sites": [["Mg", "1a", 0, 0, 0], ["Ti", "2g", 0, 0, 0.3354], ["Ni", "1d", 0.5, 0.5, 0.5], ["Ni", "2h", 0.5, 0.5, 0.1985]], "relaxed_in": "r²SCAN", "starting_structure": "a calculated one from the Alexandria database"}, "values": {"log_moment_slope_with_log_volume": 0.94, "hydrostatic_bulk_modulus_GPa": 121}, "ground_state": {"method": "r²SCAN", "program": "dft", "energy_above_hull_meV_per_atom": 37, "magnetic_order": "antiferromagnetic"}, "notes_on_the_results": {"notes": ["With 2% less and more volume (steps of 0.02 in ln V), and the shape and atoms relaxed, in the same magnetic order, the pressure changes by +2.53 and −2.32 GPa, which is a bulk modulus of 121 GPa. Each 1% of volume changes a by 0.32% and c by 0.36%.", "The integral of the spin density's size, which is 0.17 μB per atom, changes by −2.14% when squeezed and by +1.63% when stretched, so d ln m/d ln V is 0.94.", "The remaining notes are on the crystal's structure and ground state.", "Only some starts reach its moments, and DFT often gives such a metal moments that the real one lacks, so this one's may not be real."]}, "run_times": {"this_property": ["r²SCAN relaxation in a fixed cell, 5 runs (12 atoms, 512 k-points, spin-polarised): from 15 s (1 step) to 55 s (4 steps) on 16 vCPUs (AMD EPYC), summing to 2.4 min."]}}